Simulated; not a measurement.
{"formula": "LiMoO2(AsO4)", "space_group": "Pna2_1", "property": "band gap under pressure", "method": {"name": "r²SCAN, from cells of slightly less and more volume with the shape and atoms relaxed, at 0 K", "program": "dft", "known_error": "In our tests of r²SCAN on nine mostly stiff crystals without moments, the gap's dE/d ln V was on average 1.0 eV from the measured one and its dE/dP 7 meV per GPa, though a soft crystal's error per GPa can be many times that."}, "notes": ["The remaining notes are on the crystal's structure and ground state.", "The gap in r²SCAN is typically 20 to 30% too narrow, by our tests."], "values": {"gap_slope_with_pressure_meV_per_GPa": 32.3, "gap_slope_with_log_volume_eV": -2.41, "least_direct_gap_slope_with_log_volume_eV": -2.05, "hydrostatic_bulk_modulus_GPa": 74.4}, "structure": {"cell": {"a": 9.387, "b": 4.915, "c": 8.906}, "sites": [["Li", "4a", 0.1218, 0.1035, 0], ["Mo", "4a", 0.1617, 0.1093, 0.3539], ["As", "4a", 0.0512, 0.4006, 0.6729], ["O", "4a", 0.0044, 0.7942, 0.3164], ["O", "4a", 0.0145, 0.2383, 0.5075], ["O", "4a", 0.0229, 0.2895, 0.179], ["O", "4a", 0.2334, 0.4438, 0.6798], ["O", "4a", 0.2458, 0.9049, 0.8556], ["O", "4a", 0.2503, 0.9203, 0.4827]], "relaxed_in": "r²SCAN", "starting_structure": "a measured one from the Crystallography Open Database"}, "ground_state": {"method": "r²SCAN", "program": "dft", "energy_above_hull_meV_per_atom": 18, "band_gap_eV": 2.88, "magnetic_order": "none"}, "notes_on_the_results": {"notes": ["With 2% less and more volume (steps of 0.02 in ln V), and the shape and atoms relaxed, the pressure changes by +1.55 and −1.43 GPa, which is a bulk modulus of 74.4 GPa. Each 1% of volume changes a by 0.28%, b by 0.33% and c by 0.39%.", "The r²SCAN gap changes by +48 meV when squeezed and by −48 meV when stretched, so dE/d ln V is −2.41 eV and dE/dP is 32.3 meV per GPa.", "The least direct gap changes by +41 meV when squeezed and by −41 meV when stretched, so its dE/d ln V is −2.05 eV and its dE/dP is 27.6 meV per GPa."]}, "run_times": {"this_property": ["r²SCAN relaxation in a fixed cell, 6 runs (36 atoms, 90 k-points): from 30 s (3 steps) to 1.7 min (6 steps) on 16 vCPUs (Intel Xeon), summing to 6.5 min.", "r²SCAN single point with band energies, 3 runs (36 atoms, 24 k-points, bands at 54 k-points): 32 to 48 s each on 16 vCPUs (Intel Xeon), summing to 1.9 min.", "Together these used 2.2 vCPU-hours."]}}